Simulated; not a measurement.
{"formula": "Ga2Te5", "space_group": "Cmc2_1", "property": "infrared spectrum", "method": {"name": "r²SCAN+rVV10, from the harmonic vibrations at Γ and the Born charges, with the response to a field in r²SCAN", "program": "dft", "known_error": "In our tests of r²SCAN on 200 measured infrared and Raman lines of 41 crystals, half of the frequencies were within 1.6% and nine in ten within 7%, soft ones worst, but no intensity was compared with a measurement."}, "notes": ["By symmetry, the optical modes are 7A2, seen in Raman spectra alone; and 13A1 + 6B1 + 13B2, seen in both Raman and infrared spectra.", "Only a few kinds of bond are examined in naming a mode's motion, so it may also stretch others.", "The lines are at their harmonic, transverse frequencies. Stability away from Γ wasn't calculated. Intensities are areas, averaged over directions and for a mole of the formula as it's written. A relative one has the largest as 100, and is null where symmetry forbids the line. Brackets give the direction of the field that is absorbed. Only the main shares of the kinetic energy are given.", "The values leave out spin–orbit coupling.", "The remaining notes are on the crystal's structure and ground state.", "Without spin–orbit coupling, a narrow gap in r²SCAN+rVV10 of a compound of Sb, Te, Hg or Tl can be too wide as well as too narrow."], "caution": "Some of these results are doubtful; see the notes after them.", "values": {"infrared_active_lines": 32, "strongest_line_cm-1": 53, "its_intensity_km_per_mol": 838, "total_intensity_km_per_mol": 1637, "highest_polar_longitudinal_frequency_cm-1": 250, "lines": [{"frequency_cm-1": 17, "symmetry": "A2", "relative_intensity": null, "raman_active": true, "kinetic_energy": "Te 79%, Ga 21%"}, {"frequency_cm-1": 21, "symmetry": "A1 (∥ c)", "relative_intensity": 0, "raman_active": true, "kinetic_energy": "Te 80%, Ga 20%"}, {"frequency_cm-1": 35, "symmetry": "B2 (∥ b)", "relative_intensity": 0, "raman_active": true, "kinetic_energy": "Te 75%, Ga 25%"}, {"frequency_cm-1": 44, "symmetry": "B2 (∥ b)", "relative_intensity": 0, "raman_active": true, "kinetic_energy": "Te 93%"}, {"frequency_cm-1": 45, "symmetry": "B1 (∥ a)", "relative_intensity": 0, "raman_active": true, "kinetic_energy": "Te 82%, Ga 18%"}, {"frequency_cm-1": 46, "symmetry": "A1 (∥ c)", "relative_intensity": 0, "raman_active": true, "kinetic_energy": "Te 86%"}, {"frequency_cm-1": 46, "symmetry": "A2", "relative_intensity": null, "raman_active": true, "kinetic_energy": "Te 84%, Ga 16%"}, {"frequency_cm-1": 49, "symmetry": "A1 (∥ c)", "relative_intensity": 0, "raman_active": true, "kinetic_energy": "Te 76%, Ga 24%"}, {"frequency_cm-1": 52, "symmetry": "B2 (∥ b)", "relative_intensity": 0, "raman_active": true, "kinetic_energy": "Te 75%, Ga 25%"}, {"frequency_cm-1": 53, "symmetry": "B1 (∥ a)", "relative_intensity": 100, "raman_active": true, "kinetic_energy": "Te 100%"}, {"frequency_cm-1": 67, "symmetry": "A2", "relative_intensity": null, "raman_active": true, "kinetic_energy": "Te 64%, Ga 36%"}, {"frequency_cm-1": 67, "symmetry": "B1 (∥ a)", "relative_intensity": 0, "raman_active": true, "kinetic_energy": "Te 63%, Ga 37%"}, {"frequency_cm-1": 72, "symmetry": "A2", "relative_intensity": null, "raman_active": true, "kinetic_energy": "Te 99%"}, {"frequency_cm-1": 83, "symmetry": "A1 (∥ c)", "relative_intensity": 0, "raman_active": true, "kinetic_energy": "Te 73%, Ga 27%"}, {"frequency_cm-1": 84, "symmetry": "B2 (∥ b)", "relative_intensity": 0, "raman_active": true, "kinetic_energy": "Te 74%, Ga 26%"}, {"frequency_cm-1": 89, "symmetry": "A1 (∥ c)", "relative_intensity": 0, "raman_active": true, "kinetic_energy": "Te 96%"}, {"frequency_cm-1": 90, "symmetry": "B2 (∥ b)", "relative_intensity": 2, "raman_active": true, "kinetic_energy": "Te 96%"}, {"frequency_cm-1": 99, "symmetry": "A2", "relative_intensity": null, "raman_active": true, "kinetic_energy": "Te 100%"}, {"frequency_cm-1": 102, "symmetry": "B1 (∥ a)", "relative_intensity": 0, "raman_active": true, "kinetic_energy": "Te 100%"}, {"frequency_cm-1": 115, "symmetry": "B2 (∥ b)", "relative_intensity": 2, "raman_active": true, "kinetic_energy": "Te 97%"}, {"frequency_cm-1": 116, "symmetry": "A1 (∥ c)", "relative_intensity": 0, "raman_active": true, "kinetic_energy": "Te 98%"}, {"frequency_cm-1": 118, "symmetry": "A1 (∥ c)", "relative_intensity": 0, "raman_active": true, "kinetic_energy": "Te 92%"}, {"frequency_cm-1": 120, "symmetry": "B2 (∥ b)", "relative_intensity": 3, "raman_active": true, "kinetic_energy": "Te 94%"}, {"frequency_cm-1": 137, "symmetry": "A1 (∥ c)", "relative_intensity": 0, "raman_active": true, "kinetic_energy": "Te 98%"}, {"frequency_cm-1": 137, "symmetry": "B2 (∥ b)", "relative_intensity": 0, "raman_active": true, "kinetic_energy": "Te 98%"}, {"frequency_cm-1": 143, "symmetry": "A1 (∥ c)", "relative_intensity": 9, "raman_active": true, "kinetic_energy": "Te 98%"}, {"frequency_cm-1": 149, "symmetry": "B2 (∥ b)", "relative_intensity": 8, "raman_active": true, "kinetic_energy": "Te 96%"}, {"frequency_cm-1": 160, "symmetry": "B2 (∥ b)", "relative_intensity": 0, "raman_active": true, "kinetic_energy": "Ga 67%, Te 33%", "motion": "stretches Ga–Te"}, {"frequency_cm-1": 161, "symmetry": "A1 (∥ c)", "relative_intensity": 0, "raman_active": true, "kinetic_energy": "Ga 65%, Te 35%", "motion": "stretches Ga–Te"}, {"frequency_cm-1": 165, "symmetry": "A2", "relative_intensity": null, "raman_active": true, "kinetic_energy": "Ga 63%, Te 37%", "motion": "stretches Ga–Te"}, {"frequency_cm-1": 165, "symmetry": "B1 (∥ a)", "relative_intensity": 33, "raman_active": true, "kinetic_energy": "Ga 63%, Te 37%", "motion": "stretches Ga–Te"}, {"frequency_cm-1": 168, "symmetry": "B1 (∥ a)", "relative_intensity": 2, "raman_active": true, "kinetic_energy": "Ga 63%, Te 37%", "motion": "stretches Ga–Te"}, {"frequency_cm-1": 168, "symmetry": "A2", "relative_intensity": null, "raman_active": true, "kinetic_energy": "Ga 63%, Te 37%", "motion": "stretches Ga–Te"}, {"frequency_cm-1": 203, "symmetry": "A1 (∥ c)", "relative_intensity": 9, "raman_active": true, "kinetic_energy": "Ga 64%, Te 36%", "motion": "stretches Ga–Te"}, {"frequency_cm-1": 208, "symmetry": "B2 (∥ b)", "relative_intensity": 2, "raman_active": true, "kinetic_energy": "Ga 63%, Te 37%", "motion": "stretches Ga–Te"}, {"frequency_cm-1": 233, "symmetry": "B2 (∥ b)", "relative_intensity": 23, "raman_active": true, "kinetic_energy": "Ga 71%, Te 29%", "motion": "stretches Ga–Te"}, {"frequency_cm-1": 233, "symmetry": "A1 (∥ c)", "relative_intensity": 0, "raman_active": true, "kinetic_energy": "Ga 71%, Te 29%", "motion": "stretches Ga–Te"}, {"frequency_cm-1": 250, "symmetry": "B2 (∥ b)", "relative_intensity": 0, "raman_active": true, "kinetic_energy": "Ga 78%, Te 22%", "motion": "stretches Ga–Te"}, {"frequency_cm-1": 250, "symmetry": "A1 (∥ c)", "relative_intensity": 0, "raman_active": true, "kinetic_energy": "Ga 79%, Te 21%", "motion": "stretches Ga–Te"}]}, "structure": {"cell": {"a": 4.163, "b": 16.073, "c": 13.551}, "sites": [["Ga", "4a", 0, 0.0042, 0], ["Ga", "4a", 0, 0.3868, 0.343], ["Te", "4a", 0, 0.014, 0.802], ["Te", "4a", 0, 0.1442, 0.5707], ["Te", "4a", 0, 0.239, 0.2692], ["Te", "4a", 0, 0.3083, 0.9193], ["Te", "4a", 0, 0.3969, 0.5416]], "relaxed_in": "r²SCAN+rVV10", "starting_structure": "a guess, made by putting other elements into another crystal's structure, and relaxing or resizing it with learned potentials"}, "ground_state": {"method": "r²SCAN+rVV10", "program": "dft", "energy_above_hull_meV_per_atom": 8, "magnetic_order": "none"}, "notes_on_the_results": {"notes": ["The Born charges, as means over directions and each element's atoms, are 2.30 for Ga and −0.92 for Te. A line's dipole needn't follow from the mean Born charges, since their principal values run from 1.04 to 3.17 for Ga and from −4.64 to 8.05 for Te.", "The lowest vibration at Γ, at 17 cm⁻¹, is too near zero to tell whether the crystal would distort.", "The remaining notes are on the crystal's structure and ground state.", "The crystal lies 8 meV per atom above another structure of this formula, one from the Materials Project in space group I4/m."]}, "run_times": {"this_property": ["r²SCAN+rVV10 finite-difference Γ-point phonons with their ground state (14 atoms, 81 k-points): 5.5 min on 16 vCPUs (Intel Xeon).", "r²SCAN DFPT permittivity and Born charges with their ground state (14 atoms, 81 k-points, 144-point k-mesh for the density and further k-points of its own for the field's response): 1.8 min on 16 vCPUs (AMD EPYC).", "Together these used 1.9 vCPU-hours."]}}